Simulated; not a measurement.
{"formula": "VSb2O5", "space_group": "Pnma", "property": "band gap", "method": {"name": "HSE06, without phonons or spin–orbit coupling, but for the values that name the coupling", "program": "dft", "known_error": "In our tests on seven magnetic oxides of Ti or V, HSE06's gap was 0.9 to 2.2 eV wider than the measured one."}, "notes": ["Whether the gap is direct is judged in the zone of the magnetic cell, which is twice as large as the crystal's primitive cell and folds its bands.", "Excitations within a partly filled d shell can absorb light far below this gap.", "That is with the moments along c, and is only an estimate, since a magnet's band edges may be other states in the two methods.", "The remaining notes are on the crystal's structure and ground state.", "r²SCAN+U can choose the wrong magnetic order, or give one to a crystal that really has none.", "A U can give moments to a compound with one d electron that really has none, as it does the metal SrVO₃, and VO₂, whose ions really pair."], "values": {"band_gap_eV": 3.62, "gap_type": "indirect", "least_direct_gap_eV": 3.68, "band_gap_with_spin_orbit_eV": 3.61, "sizes_of_the_largest_moments_within_atomic_spheres_μB": {"V": 0.69, "O": 0.1}}, "structure": {"cell": {"a": 5.511, "b": 17.935, "c": 4.875}, "sites": [["V", "4c", 0.1723, 0.25, 0.1208], ["Sb", "8d", 0.1777, 0.5891, 0.9678], ["O", "4c", 0.1586, 0.25, 0.7936], ["O", "8d", 0.0763, 0.6787, 0.7426], ["O", "8d", 0.1342, 0.0439, 0.1604]], "relaxed_in": "r²SCAN+U (U = 1 eV on V)", "starting_structure": "a measured one from the Crystallography Open Database"}, "ground_state": {"method": "r²SCAN+U", "program": "dft", "energy_above_hull_meV_per_atom": 15, "band_gap_eV": 2.38, "band_gap_with_spin_orbit_eV": 2.37, "magnetic_order": "antiferromagnetic"}, "notes_on_the_results": {"notes": ["The gap with spin–orbit coupling is HSE06's, less the 0.01 eV that the coupling takes from the gap in r²SCAN+U on this structure."]}, "run_times": {"this_property": ["HSE06 single point with band energies (64 atoms, 9 k-points, bands at 3 k-points, spin-polarised): 2.3 min on 32 vCPUs (AMD EPYC)."]}}